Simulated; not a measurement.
{"material": "amorphous In₄₇Sn₃₁Si₂₂ oxide", "nominal_atomic_percent": {"In": 17.0, "O": 63.83, "Si": 7.96, "Sn": 11.21}, "how_its_cells_were_made": "The learned potential PET-MAD-S 1.6 cooled 6 melts of about 100 atoms (starting temperature 3500 to 4400 K) at 76 to 97 K/ps, with its pressure corrected to DFT's, to 45% of their starting temperature, and then to 300 K in a few ps. VASP, in r²SCAN+rVV10 without spin, then relaxed each glass's atoms and volume at 0 K. Springs kept the hot anions from pairing. So fast a quench leaves more disorder than a real glass has, and the composition may really crystallise or unmix.", "cell": "Number 6 of 6. One cell's values scatter about the glass's.", "atoms_in_the_cell": {"In": 18, "O": 65, "Si": 7, "Sn": 12}, "structure": {"method": "A learned potential's quench, last relaxed in r²SCAN+rVV10 by our DFT code.", "cubic_cell_side_angstrom": 10.99, "positions_angstrom": {"In": [[1.16, 0.02, 8.39], [9.02, 8.11, 8.19], [6.78, 8.17, 4.79], [7.54, 4.55, 7.8], [5.36, 7.9, 7.49], [1.99, 2.78, 8.19], [10.59, 5.57, 8.51], [3.12, 6.77, 1.71], [4.65, 4.81, 8.9], [10.24, 2.64, 6.23], [4.78, 0.49, 6.97], [1.7, 4.1, 3.46], [1.9, 7.94, 9.32], [3.53, 0.64, 10.49], [5.11, 5.13, 5.42], [8.84, 9.55, 1.8], [5.19, 10.06, 2.05], [1.72, 9.81, 1.59]], "O": [[9.17, 1.5, 7.67], [5.54, 1.27, 10.76], [3.5, 5.35, 10.5], [8.46, 6.19, 8.92], [0.56, 4.07, 7.15], [0.23, 1.74, 9.09], [6.88, 0.29, 5.73], [8.75, 7.7, 0.81], [5.27, 4.04, 2.92], [2.73, 8.34, 3.01], [2.85, 2.32, 3.38], [2.67, 4.7, 1.72], [3.45, 10.95, 1.51], [0.9, 4.51, 10.78], [10.29, 7.04, 6.9], [7.96, 9.51, 3.7], [9.93, 2.65, 10.91], [9.28, 6.01, 3.81], [0.61, 5.46, 4.73], [10.78, 9.2, 1.33], [1.66, 6.12, 8.3], [8.73, 4.33, 6.0], [0.84, 0.4, 2.97], [3.31, 4.19, 7.42], [3.2, 1.01, 8.39], [7.83, 3.91, 3.54], [7.26, 8.59, 6.86], [5.93, 1.0, 3.04], [0.51, 2.62, 4.46], [6.5, 7.68, 9.99], [9.32, 3.73, 8.73], [3.11, 4.92, 4.84], [1.13, 1.34, 6.6], [10.7, 7.45, 9.67], [1.9, 10.26, 10.28], [7.23, 3.14, 1.24], [5.8, 5.77, 7.45], [6.9, 5.77, 1.76], [6.06, 3.13, 8.47], [2.83, 2.79, 10.47], [6.37, 0.18, 8.2], [9.61, 5.31, 0.4], [10.75, 8.1, 4.24], [6.47, 4.86, 10.18], [6.99, 10.04, 0.97], [1.79, 9.96, 5.14], [1.78, 7.65, 0.4], [7.02, 6.05, 4.9], [4.82, 7.24, 5.46], [3.86, 0.91, 5.2], [8.44, 9.9, 9.14], [4.06, 7.6, 9.2], [4.66, 7.97, 0.96], [2.1, 7.46, 5.86], [1.2, 9.12, 7.8], [4.22, 9.47, 6.72], [9.79, 9.79, 6.73], [8.86, 0.68, 2.22], [10.91, 3.5, 2.09], [9.22, 1.53, 4.65], [0.44, 6.36, 2.34], [4.98, 9.82, 10.12], [8.13, 1.49, 9.92], [5.18, 9.28, 3.93], [5.6, 3.13, 5.56]], "Si": [[5.02, 8.22, 10.39], [2.51, 4.25, 0.13], [10.52, 3.98, 0.55], [9.59, 2.17, 9.29], [6.77, 4.25, 2.3], [10.79, 6.56, 3.83], [8.27, 5.05, 4.6]], "Sn": [[10.36, 1.75, 2.96], [8.12, 10.79, 7.22], [7.67, 6.26, 10.94], [1.88, 0.96, 4.71], [0.37, 8.62, 6.05], [3.45, 8.71, 4.93], [6.67, 2.84, 10.39], [7.64, 0.53, 3.93], [1.94, 5.51, 6.4], [6.84, 10.75, 10.1], [4.76, 2.35, 3.97], [10.73, 7.26, 0.67]]}}, "density": {"method": "The volume that VASP's r²SCAN+rVV10 gave after the learned potential's quench.", "known_error": "It was 4% from the measured density (root mean square) in 45 oxide glasses and dense films.", "g_per_cm3": 5.91}, "thermal_conductivity": {"method": "Calculated by the harmonic theory of Allen and Feldman, in r²SCAN+rVV10 without spin, by our plane-wave PAW DFT code. That relaxed the cell's atoms again at its volume, to 0.003 eV/Å, and found its force constants by perturbation theory, at 500 eV and Γ. They were interpolated to 4×4×4 wavevectors, with the long-ranged forces of the Born charges. A mode's diffusivity sums its couplings to the others by the heat flux, and we gave that sum's delta function a Gaussian's standard deviation of 1.1 meV, which is four spacings of the lower half of the modes. The modes have Bose–Einstein statistics, and the structure is frozen at every temperature. Anharmonicity, the long free paths of sound waves, any electrons' heat and a film's interfaces are left out.", "known_error": "It usually reads low, and it failed its check on films. For about 55 bulk oxide glasses at room temperature, it gave a median 0.8 of the measured value, and 0.65 to 1.1 for eight in ten. About a quarter of those were measured as diffusivities, which we multiplied by our own heat capacities. For 19 oxide and nitride films the median was 0.8 too, but that range was 0.5 to 1.6, and it predicted the changes between one laboratory's films no better than assuming none. In–Zn and In–Ga–Zn oxides read 0.45 to 0.75, and no oxide of Hf or Zr could be checked. Other temperatures are nearly unchecked, and the cold values can be much lower still, as Si₃N₄'s was at 100 K.", "at_300_k_w_per_m_k": 0.714, "along_x_y_and_z_at_300_k_w_per_m_k": [0.746, 0.679, 0.716], "by_temperature_w_per_m_k": {"100 K": 0.409, "150 K": 0.532, "200 K": 0.616, "250 K": 0.673, "300 K": 0.714, "400 K": 0.764, "500 K": 0.791, "600 K": 0.808}}, "dielectric_response": {"method": "Perturbation theory in r²SCAN+rVV10 by our DFT code, on a shifted 2×2×2 mesh, with the ions' part from the harmonic modes at Γ. One soft mode can dominate that part in a cell.", "known_error": "These weren't themselves checked against measurements. In 356 oxide cells both constants were a median 2% above those of a method in VASP, whose static constant erred by about 25% against measured oxides. That one was 1.6 to 1.8 times too high for five of nine films with much La or Zr, and only 0.4 to 0.6 of the four highest measured constants, those of Nb₂O₅, SrTa₂O₆, LaLuO₃ and a bismuth borate.", "electronic_dielectric_constant": 3.87, "static_dielectric_constant": 14.5, "mean_born_charges_e": {"In": 3.27, "O": -2.0, "Si": 3.4, "Sn": 3.95}}, "run_times": ["r²SCAN+rVV10 relaxation, perturbation theory with a field and Allen–Feldman sums in our DFT code (102 atoms): 731 s on 16 vCPUs (AMD EPYC)."]}